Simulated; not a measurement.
{"formula": "CrAm2O4", "space_group": "I4/mmm", "property": "orbital make-up of the electronic states", "method": {"name": "r²SCAN+U (U = 1 eV on Cr), with Löwdin's projections of the states", "program": "our DFT code", "known_error": "In our tests on eleven compounds of Cr to Ni, VASP's U, which acts on other orbitals than our DFT code's, gave the d states 1 to 9 points more of the valence edge, in one made the lowest empty state another band's, and moved the d states' centre up by up to 0.4 eV and the anion's p down by up to 0.6 in the five where those were compared, while another choice of orbitals often changes a share by 10 to 60% of itself."}, "notes": ["Our DFT code projects the states on free atoms' orbitals, made orthogonal by Löwdin's method, and our own script averages over energy, so counts and shares are approximate.", "A shell's centre is the mean energy of the middle 80% of its filled states, over all its element's atoms, and its marks are the means around their 10% and 90% points. Its count includes its share of the bonds, so a formally empty shell has one too.", "What a shell has below the lowest energy that is counted, as in the 2s bands of N, O and F, is left out, so its count can be short.", "Energies are from the Fermi level, and states are counted down to −12 eV. A shell may have gaps between its marks, so its centre is a mean and needn't be a level. Weight in a distant band can pull a mark far out, and the centre too.", "The U lowers the filled states of the shell that it acts on and raises the empty ones, so these figures depend on its size.", "In reality the 5f states of Am are much changed by spin–orbit coupling and by correlation, which are left out, so their figures are only a rough guide.", "Densities of states are of both spins, and are converged to about 5%, except beside narrow peaks and in dips. Those at the Fermi level are averaged over about 0.1 eV, so beside a steep edge they take in its tail.", "The rest of the states lies in shells that aren't named, such as most elements' outer s, or in no orbital, as between the atoms. Most metals' empty p shells aren't projected on, so their neighbours' counts and shares take in part of that weight.", "The d shell of Am is wide enough to take in part of the neighbours' states, so its weight in the filled states and at the Fermi level can be too high.", "The remaining notes are on the crystal's structure and ground state.", "Nearly all the compounds of Am from which the hull is built are copies of like elements' compounds, so a missing competing phase is likelier than usual.", "A partly filled 5f shell has several states in r²SCAN, and a calculation can end in one that is up to 0.1 eV per atom above the lowest, with another gap and another ranking of the magnetic orders. In our tests against measurement, r²SCAN bound trivalent americium too weakly, by about 0.8 eV for each Am atom, and tetravalent by 0.4. So it can make americium divalent where it really isn't.", "The ground state's moments on americium are the spins alone, without the orbital moments that spin–orbit coupling brings. In trivalent americium, the usual kind, the orbital moment cancels the spin, so americium may really have no moment.", "r²SCAN puts the filled 5f levels of americium too high and the empty ones too low, which can close a gap.", "r²SCAN+U can choose the wrong magnetic order, or give one to a crystal that really has none."], "caution": "The crystal's structure or ground state is in some doubt; see the notes after the results.", "values": {"filled_shells": {"Cr 3d": {"electrons_per_atom": 4.1, "centre_eV": -4.01, "lower_mark_eV": -6.9, "upper_mark_eV": -2.0}, "Am 6d": {"electrons_per_atom": 1.1, "centre_eV": -4.93, "lower_mark_eV": -6.9, "upper_mark_eV": -1.7}, "Am 5f": {"electrons_per_atom": 6.5, "centre_eV": -0.55, "lower_mark_eV": -1.7, "upper_mark_eV": -0.3}, "O 2p": {"electrons_per_atom": 4.9, "centre_eV": -4.91, "lower_mark_eV": -6.8, "upper_mark_eV": -3.1}}, "states_at_the_fermi_level_per_eV_per_atom": 0.14, "mean_states_per_eV_per_atom_in_ranges_from_the_fermi_level": {"−1.5 to 0 eV": 1.24, "−0.3 to 0 eV": 1.12, "0 to 0.3 eV": 0.39, "0 to 1.5 eV": 0.099}, "shares_at_the_fermi_level_percent": {"Am 5f": 88, "O 2p": 9, "Am 6d": 1, "the rest": 2}, "states_at_the_fermi_level_per_eV_per_atom_of_its_element": {"Cr 3d": 0.005, "Am 6d": 0.005, "Am 5f": 0.43, "O 2p": 0.021}}, "structure": {"cell": {"a": 3.868, "c": 12.095}, "sites": [["Cr", "2a", 0, 0, 0], ["Am", "4e", 0, 0, 0.3596], ["O", "4c", 0, 0.5, 0], ["O", "4e", 0, 0, 0.1676]], "relaxed_in": "r²SCAN+U (U = 1 eV on Cr)", "starting_structure": "a guess, made by putting other elements into another crystal's structure, with its cell estimated from like compounds, by learned potentials and a fit to DFT's volumes"}, "ground_state": {"method": "r²SCAN+U", "program": "our DFT code", "energy_above_hull_meV_per_atom": 27, "magnetic_order": "antiferromagnetic", "kind_of_order_is_decided_in_this_method": false}, "notes_on_the_results": {"notes": ["Within 1.5 eV of the Fermi level the density of states, per eV and atom and averaged over about 0.1 eV, is highest (3.60) at −0.35 eV. It stays above half of that from −0.58 to −0.23 eV. Unaveraged, it is under 0.002, as in a gap or a very light band, from about +0.38 to +1.28 eV.", "The remaining notes are on the crystal's structure and ground state.", "The lowest calculated mixture of competing phases rests on the fitted energy of Cr, with which that metal's compounds are usually off by 0.1 eV for each of its atoms, and seldom by over 0.3. Alloys and other metal-rich compounds of Cr are left out in r²SCAN+U, and one of them might lower the mixture.", "The magnetic order is undecided, since the lowest states are too close to rank with confidence.", "In its magnetic order, a distortion strains the crystal by up to 0.5%, which is averaged out in the structure that is given.", "The electrons with a U may settle in several states, and this is the lowest that a search found in this cell.", "The crystal comes out as a metal with its U, which suits insulators: a U favours moments, and an order of charges or orbitals that would open a gap can be missed.", "Spin–orbit coupling takes the ground state's density of states at the Fermi level from 0.14 to 1.63 per eV per atom. So large a change may come from a sharp peak, and is then unreliable."]}, "run_times": {"this_property": ["Our DFT code, r²SCAN+U single point with density of states (14 atoms, 7×7×7 k-mesh, 2,028-point k-mesh for the density of states, spin-polarised): 2.3 min on 16 vCPUs (Intel Xeon)."]}}